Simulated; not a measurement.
{"formula": "NaBrO3", "space_group": "P2_13", "property": "the elastic constants, and the bulk, shear and Young's moduli, in HSE06+D3", "method": {"name": "small strains in HSE06, starting from the crystal as relaxed in HSE06+D3", "program": "dft", "run_in": "HSE06+D3", "as_run": ["The DFT code strained the relaxed crystal in HSE06+D3. Its stresses are corrected for a coarse k-mesh by runs of r²SCAN+rVV10."], "in_general": "The crystal is relaxed in HSE06, with D3 dispersion if its ground state is in HSE06+D3 or has layers, chains or molecules, and strained slightly along each independent direction, in its magnetic order. Each cell's atoms are relaxed on a coarse k-mesh, and r²SCAN's change of stress on a fine one corrects for that, except in magnetic, correlated or nearly gapless insulators. The moduli are Hill's means at 0 K. The DFT code relaxes the crystal and each strained cell's atoms, and gives the stresses. Our own scripts combine them and fit the constants."}, "notes": ["The DFT code strained the relaxed crystal in HSE06+D3. Its stresses are corrected for a coarse k-mesh by runs of r²SCAN+rVV10."], "structure": {"cell": {"a": 6.617}, "sites": [["Na", "4a", 0.0785, 0.0785, 0.0785], ["Br", "4a", 0.4027, 0.4027, 0.4027], ["O", "12b", 0.0038, 0.215, 0.4029]], "relaxed_in": "HSE06+D3", "starting_structure": "a measured one from the Crystallography Open Database"}, "values": {"bulk_modulus_in_HSE06+D3_in_GPa": 34, "shear_modulus_in_HSE06+D3_in_GPa": 20, "Young's_modulus_in_HSE06+D3_in_GPa": 51}, "notes_on_the_results": {"notes": ["Elastic constants in GPa (atoms relaxed under strains of about 1%): C₁₁ = 65.7, C₁₂ = 18.4, C₄₄ = 18.2.", "A polycrystal, by Hill's mean: bulk modulus 34.2 GPa, shear modulus 20.2 GPa, Young's modulus 50.7 GPa, Poisson's ratio 0.25.", "Held at the hybrid's lattice and not its own, and with its atoms relaxed, r²SCAN+rVV10 gives a bulk modulus of 36.1 GPa and a shear modulus of 20.2 GPa."]}, "run_times": {"this_calculation": ["r²SCAN+rVV10 relaxation in a fixed cell for the elastic constants, 3 runs (20 atoms, 54 k-points): from 23 s to 67 s (both of those: 6 steps) on 16 vCPUs (AMD EPYC), summing to 2.2 min.", "HSE06+D3 relaxation in a fixed cell for the elastic constants, 2 runs (20 atoms, 3×3×3 k-mesh, 4 steps): 4.8 min each on 16 vCPUs (AMD EPYC).", "r²SCAN+rVV10 single point for the elastic constants, 4 runs (20 atoms): from 11 s (3×3×3 k-mesh) to 16 s (54 k-points) on 4 vCPUs (AMD EPYC), summing to 54 s.", "Together these used 3.2 vCPU-hours."]}}